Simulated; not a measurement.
{"formula": "Sr2CrPt3As4", "space_group": "P-4m2", "property": "magnetic moments under pressure", "method": {"name": "r²SCAN, from cells of slightly less and more volume with the shape and atoms relaxed, at 0 K", "program": "dft", "known_error": "In our tests of r²SCAN on three strongly magnetic metals, the net moment's fall with pressure was within 12% of the measured one in two of them, but three times too small in YFe₂, and in 29 crystals whose d ln m/d ln V was 1 or more, another meta-GGA found no magnetic order in half, and typically differed by a factor of two in the rest."}, "notes": ["The values leave out spin–orbit coupling.", "The remaining notes are on the crystal's structure and ground state.", "r²SCAN puts the magnetic metals Cr, Fe and Co too low in energy beside many of their compounds, so one that has been made can seem unstable, most of all where that element is among its competing phases.", "r²SCAN can give a metal moments that are too large, or that the real one lacks, and can choose the wrong order."], "caution": "The crystal's structure or ground state is in some doubt; see the notes after the results.", "structure": {"cell": {"a": 4.399, "c": 10.356}, "sites": [["Sr", "2g", 0, 0.5, 0.2555], ["Cr", "1a", 0, 0, 0], ["Pt", "1b", 0.5, 0.5, 0], ["Pt", "2g", 0, 0.5, 0.6187], ["As", "1c", 0.5, 0.5, 0.5], ["As", "1d", 0, 0, 0.5], ["As", "2g", 0, 0.5, 0.863]], "relaxed_in": "r²SCAN", "starting_structure": "a calculated one from the Alexandria database"}, "values": {"log_moment_slope_with_log_volume": 0.58, "hydrostatic_bulk_modulus_GPa": 100}, "ground_state": {"method": "r²SCAN", "program": "dft", "energy_above_hull_meV_per_atom": 78, "magnetic_order": "antiferromagnetic"}, "notes_on_the_results": {"notes": ["With 2% less and more volume (steps of 0.02 in ln V), and the shape and atoms relaxed, in the same magnetic order, the pressure changes by +2.10 and −1.90 GPa, which is a bulk modulus of 100 GPa. Each 1% of volume changes a by 0.37% and c by 0.25%.", "The integral of the spin density's size, which is 0.45 μB per atom, changes by −1.20% when squeezed and by +1.13% when stretched, so d ln m/d ln V is 0.58.", "The remaining notes are on the crystal's structure and ground state.", "In its magnetic order, a distortion shifts atoms by up to 0.03 Å, which is averaged out in the structure that is given."]}, "run_times": {"this_property": ["r²SCAN relaxation in a fixed cell, 6 runs (20 atoms, 240 k-points, spin-polarised): from 65 s (2 steps) to 5.5 min (4 steps) on 16 vCPUs, summing to 18 min."]}}